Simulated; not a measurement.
{"series": "Ions by the loss of C2H4 from Rh(C2H4)X, in the gas", "what_changes": "the ligand X", "about": "These values are gathered from the members' own records, and the series may have further members that aren't given here. A pair of members is compared in the methods that have both. The methods disagree on it if two put it in opposite orders, each by more than any stated margin, and it's otherwise too close to tell if one is within that margin. Signs are counted likewise. A percentage is null where the mean size is within the margin. Agreement between methods doesn't show that they're right.", "quantities": [{"quantity": "the threshold at 0 K of dissociative ionisation, in eV", "methods_and_checks": ["A threshold is the least energy that an electron has to bring for the parts at rest, with no barrier or resonance calculated, and a negative one means that the step gives out energy. Single points in PySCF, in a triple-zeta basis with diffuse functions (quadruple zeta for CCSD(T)), on ωB97X-D3(BJ) structures, with a shared spin–orbit shift and, unless the value is vertical, zero-point energy. A member may never have been made. Each ion has the lowest form that any start reached. Other isomers weren't searched for, and may lie lower. The check that follows covers only the members that are marked as within it. On 16 measured thresholds of dissociative ionisation (of halomethanes, three hydrides and three carbonyls), ωB97M-V is off by a mean of 0.25 eV (2.1%), which passes the limit of 3% that was set beforehand, as do its trends."], "members": [{"member": "e⁻ + RhCp(C2H4) → RhCp⁺ + C2H4 + 2 e⁻ (X = Cp)", "ωB97M-V": 8.22, "PBE0-D3(BJ)": 8.39, "r²SCAN-D4": 8.55, "B2GP-PLYP-D3(BJ)": 8.55, "CCSD(T)": 8.46}, {"member": "e⁻ + Rh(MeCp)(C2H4) → Rh(MeCp)⁺ + C2H4 + 2 e⁻ (X = MeCp, methylcyclopentadienyl)", "ωB97M-V": 8.07, "PBE0-D3(BJ)": 8.22, "r²SCAN-D4": 8.35, "B2GP-PLYP-D3(BJ)": 8.43}, {"member": "e⁻ + Rh(EtCp)(C2H4) → Rh(EtCp)⁺ + C2H4 + 2 e⁻ (X = EtCp, ethylcyclopentadienyl)", "ωB97M-V": 8.04, "PBE0-D3(BJ)": 8.19, "r²SCAN-D4": 8.33, "B2GP-PLYP-D3(BJ)": 8.4}, {"member": "e⁻ + Rh(C5Me5)(C2H4) → Rh(C5Me5)⁺ + C2H4 + 2 e⁻ (X = C5Me5, pentamethylcyclopentadienyl)", "ωB97M-V": 7.5, "PBE0-D3(BJ)": 7.6, "r²SCAN-D4": 7.71, "B2GP-PLYP-D3(BJ)": 7.86}, {"member": "e⁻ + Rh(acac)(C2H4) → Rh(acac)⁺ + C2H4 + 2 e⁻ (X = acac, acetylacetonato)", "ωB97M-V": 8.72, "PBE0-D3(BJ)": 8.77, "r²SCAN-D4": 8.85, "B2GP-PLYP-D3(BJ)": 8.97}, {"member": "e⁻ + Rh(hfac)(C2H4) → Rh(hfac)⁺ + C2H4 + 2 e⁻ (X = hfac, hexafluoroacetylacetonato)", "ωB97M-V": 9.82, "PBE0-D3(BJ)": 9.86, "r²SCAN-D4": 9.93, "B2GP-PLYP-D3(BJ)": 10.1}, {"member": "e⁻ + Rh(Me-amd)(C2H4) → Rh(Me-amd)⁺ + C2H4 + 2 e⁻ (X = Me-amd, N,N'-dimethylacetamidinato)", "ωB97M-V": 8.15, "PBE0-D3(BJ)": 8.21, "r²SCAN-D4": 8.31, "B2GP-PLYP-D3(BJ)": 8.48}, {"member": "e⁻ + Rh(iPr-amd)(C2H4) → Rh(iPr-amd)⁺ + C2H4 + 2 e⁻ (X = iPr-amd, N,N'-diisopropylacetamidinato)", "ωB97M-V": 7.94, "PBE0-D3(BJ)": 7.97, "r²SCAN-D4": 8.03, "B2GP-PLYP-D3(BJ)": 8.26}], "agreement": {"margin": 0.05, "all methods": {"on_each_member's_sign": {"agree": 8, "disagree": 0}, "on_each_pair's_order": {"agree": 25, "disagree": 0, "too_close_to_tell": 3}}, "PBE0-D3(BJ) against ωB97M-V": {"on_each_member's_sign": {"agree": 8, "disagree": 0}, "on_each_pair's_order": {"agree": 25, "disagree": 0, "too_close_to_tell": 3}, "mean_difference": 0.0937, "mean_absolute_difference_as_percent_of_the_mean_size": 1.1, "mean_absolute_difference_in_changes_between_members_as_percent_of_their_mean_size": 9.0}, "r²SCAN-D4 against ωB97M-V": {"on_each_member's_sign": {"agree": 8, "disagree": 0}, "on_each_pair's_order": {"agree": 25, "disagree": 0, "too_close_to_tell": 3}, "mean_difference": 0.2, "mean_absolute_difference_as_percent_of_the_mean_size": 2.4, "mean_absolute_difference_in_changes_between_members_as_percent_of_their_mean_size": 14.8}, "B2GP-PLYP-D3(BJ) against ωB97M-V": {"on_each_member's_sign": {"agree": 8, "disagree": 0}, "on_each_pair's_order": {"agree": 26, "disagree": 0, "too_close_to_tell": 2}, "mean_difference": 0.324, "mean_absolute_difference_as_percent_of_the_mean_size": 3.9, "mean_absolute_difference_in_changes_between_members_as_percent_of_their_mean_size": 6.2}}}, {"quantity": "the threshold at 0 K of dissociative attachment, with the electron on what remains, in eV", "methods_and_checks": ["A threshold is the least energy that an electron has to bring for the parts at rest, with no barrier or resonance calculated, and a negative one means that the step gives out energy. Single points in PySCF, in a triple-zeta basis with diffuse functions (quadruple zeta for CCSD(T)), on ωB97X-D3(BJ) structures, with a shared spin–orbit shift and, unless the value is vertical, zero-point energy. A member may never have been made. Each ion has the lowest form that any start reached. Other isomers weren't searched for, and may lie lower. Thresholds of attachment aren't checked against measurements."], "members": [{"member": "e⁻ + RhCp(C2H4) → RhCp⁻ + C2H4 (X = Cp)", "ωB97M-V": 1.15, "PBE0-D3(BJ)": 1.22, "r²SCAN-D4": 1.28, "B2GP-PLYP-D3(BJ)": 1.51, "CCSD(T)": 1.25}, {"member": "e⁻ + Rh(MeCp)(C2H4) → Rh(MeCp)⁻ + C2H4 (X = MeCp, methylcyclopentadienyl)", "ωB97M-V": 1.27, "PBE0-D3(BJ)": 1.34, "r²SCAN-D4": 1.39, "B2GP-PLYP-D3(BJ)": 1.65}, {"member": "e⁻ + Rh(EtCp)(C2H4) → Rh(EtCp)⁻ + C2H4 (X = EtCp, ethylcyclopentadienyl)", "ωB97M-V": 1.24, "PBE0-D3(BJ)": 1.32, "r²SCAN-D4": 1.37, "B2GP-PLYP-D3(BJ)": 1.64}, {"member": "e⁻ + Rh(C5Me5)(C2H4) → Rh(C5Me5)⁻ + C2H4 (X = C5Me5, pentamethylcyclopentadienyl)", "ωB97M-V": 1.43, "PBE0-D3(BJ)": 1.5, "r²SCAN-D4": 1.53, "B2GP-PLYP-D3(BJ)": 1.85}, {"member": "e⁻ + Rh(acac)(C2H4) → Rh(acac)⁻ + C2H4 (X = acac, acetylacetonato)", "note": "The methods disagree on the spin of Rh(acac)⁻: the quartet is lower in B2GP-PLYP-D3(BJ), by up to 0.12 eV. The relaxed Rh(acac)⁻ is taken as the doublet in every method. In ωB97M-V, Rh(acac)⁻ is a mixture of spins (⟨S²⟩ is 1.20, against 0.75 for a pure doublet), and no energy is corrected for that.", "ωB97M-V": 1.2, "PBE0-D3(BJ)": 1.31, "r²SCAN-D4": 1.38, "B2GP-PLYP-D3(BJ)": 1.57}, {"member": "e⁻ + Rh(hfac)(C2H4) → Rh(hfac)⁻ + C2H4 (X = hfac, hexafluoroacetylacetonato)", "note": "In ωB97M-V, Rh(hfac)⁻ is a mixture of spins (⟨S²⟩ is 1.36, against 0.75 for a pure doublet), and no energy is corrected for that.", "ωB97M-V": 0.13, "PBE0-D3(BJ)": 0.13, "r²SCAN-D4": 0.12, "B2GP-PLYP-D3(BJ)": 0.5}, {"member": "e⁻ + Rh(Me-amd)(C2H4) → Rh(Me-amd)⁻ + C2H4 (X = Me-amd, N,N'-dimethylacetamidinato)", "note": "The methods disagree on the spin of Rh(Me-amd)⁻: the doublet is lower in ωB97M-V, by up to 0.03 eV. The relaxed Rh(Me-amd)⁻ is taken as the quartet in every method.", "ωB97M-V": 1.6, "PBE0-D3(BJ)": 1.64, "r²SCAN-D4": 1.75, "B2GP-PLYP-D3(BJ)": 1.88}, {"member": "e⁻ + Rh(iPr-amd)(C2H4) → Rh(iPr-amd)⁻ + C2H4 (X = iPr-amd, N,N'-diisopropylacetamidinato)", "note": "The methods disagree on the spin of Rh(iPr-amd)⁻: the doublet is lower in ωB97M-V, by up to 0.05 eV. The relaxed Rh(iPr-amd)⁻ is taken as the quartet in every method.", "ωB97M-V": 1.52, "PBE0-D3(BJ)": 1.56, "r²SCAN-D4": 1.65, "B2GP-PLYP-D3(BJ)": 1.79}], "agreement": {"margin": 0.05, "all methods": {"on_each_member's_sign": {"agree": 8, "disagree": 0}, "on_each_pair's_order": {"agree": 22, "disagree": 1, "too_close_to_tell": 5}}, "PBE0-D3(BJ) against ωB97M-V": {"on_each_member's_sign": {"agree": 8, "disagree": 0}, "on_each_pair's_order": {"agree": 24, "disagree": 0, "too_close_to_tell": 4}, "mean_difference": 0.06, "mean_absolute_difference_as_percent_of_the_mean_size": 5.0, "mean_absolute_difference_in_changes_between_members_as_percent_of_their_mean_size": 8.2}, "r²SCAN-D4 against ωB97M-V": {"on_each_member's_sign": {"agree": 8, "disagree": 0}, "on_each_pair's_order": {"agree": 24, "disagree": 0, "too_close_to_tell": 4}, "mean_difference": 0.116, "mean_absolute_difference_as_percent_of_the_mean_size": 10.0, "mean_absolute_difference_in_changes_between_members_as_percent_of_their_mean_size": 12.5}, "B2GP-PLYP-D3(BJ) against ωB97M-V": {"on_each_member's_sign": {"agree": 8, "disagree": 0}, "on_each_pair's_order": {"agree": 23, "disagree": 1, "too_close_to_tell": 4}, "mean_difference": 0.356, "mean_absolute_difference_as_percent_of_the_mean_size": 29.9, "mean_absolute_difference_in_changes_between_members_as_percent_of_their_mean_size": 13.3}}}]}